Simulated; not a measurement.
{"formula": "Sc2Mg2AuCd3", "space_group": "P-4m2", "property": "Bader charges", "method": {"name": "r²SCAN, with Bader's analysis of the density", "program": "our DFT code", "known_error": "In our tests on over 100 crystals, our DFT code's and VASP's mean charges of an element differed by 0.01 e in the median, and by about 0.3 e at most, in perchlorates, where our DFT code's match a calculation with all the electrons."}, "notes": ["Sites are numbered by element in the order of the structure's list, and are given only where an element's atoms differ by 0.05 e or more.", "A Bader charge is not an oxidation state: in a salt it's usually smaller, and in an alloy it also counts how the atoms share the space.", "Our own script averages the atoms' charges, and gives any maximum of the density on a bond between two like atoms of a non-metal or metalloid to those atoms.", "Electrons between the atoms, as in an electride, count as an atom's unless the density has a maximum there.", "The values leave out spin–orbit coupling."], "values": {"mean_charges_e": {"Sc": 1.47, "Mg": 1.54, "Au": -2.16, "Cd": -1.29}, "charges_of_unlike_sites_e": {"Cd1": -1.23, "Cd2": -1.42, "Cd3": -1.22}, "mean_basin_volumes_Å3": {"Sc": 12.4, "Mg": 6.5, "Au": 33.5, "Cd": 29.8}}, "structure": {"cell": {"a": 4.852, "c": 6.829}, "sites": [["Sc", "2g", 0, 0.5, 0.2385], ["Mg", "2g", 0, 0.5, 0.7564], ["Au", "1a", 0, 0, 0], ["Cd", "1b", 0.5, 0.5, 0], ["Cd", "1c", 0.5, 0.5, 0.5], ["Cd", "1d", 0, 0, 0.5]], "relaxed_in": "r²SCAN", "starting_structure": "a calculated one from the Open Quantum Materials Database"}, "ground_state": {"method": "r²SCAN", "program": "our DFT code", "energy_above_hull_meV_per_atom": 0, "magnetic_order": "none"}, "run_times": {"this_property": ["Our DFT code, r²SCAN single point with Bader charges (8 atoms, 500 k-points): 14 s on 4 vCPUs (AMD EPYC)."]}}